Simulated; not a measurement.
{"property": "capture of carriers at a defect's level", "host": "bixbyite In₂O₃", "formula": "In2O3", "space_group": "Ia-3", "defect": "N on a site of O next to Si on a site of In", "symbol": "N_O–Si_In", "level": "(+1/0)", "lies_on": "site 2 of In's 2 kinds (6 O at a mean 2.19 Å in the crystal)", "method": "Every value is calculated by DFT, and not measured, in our plane-wave PAW DFT code. Each is under its method's name: the screened hybrid HSE06; DD-r²SCAN, which is r²SCAN with a share of 1/ε∞ = 0.232 of unscreened exact exchange; the middle-range hybrid HISS; or plain r²SCAN, whose gap is too narrow. The cell has 160 sites, on r²SCAN's lattice, with one mean-value k-point and smooth cutoffs centred on 510 eV (HSE06 and HISS) and 540 eV (DD-r²SCAN and r²SCAN). Each charge's start came from a search of many sites, shapes and spins in r²SCAN and HSE06, on an earlier build. HSE06 relaxed those starts. To find two states that a downhill path joins, one charge's structure is then given the other charge and relaxed. Each method relaxed both states at those spins, and followed each along the line through the minima, with closed shells kept unpolarised. Lower electronic states were searched for at both minima's structures, and not at the other points. The points take a looser SCF tolerance than the default, which moved a test's energy by under 0.2 meV. Where the carrier leaves its orbital on the defect, the difference of the two curves is extended as a straight line. Levels have Kumagai and Oba's correction (Phys. Rev. B 89, 195205), and count from that method's own band edges. The ions beyond the cell are added, as a second vibration that a point charge displaces, to the relaxation energies, Huang–Rhys factors, light, barriers and cross-sections. Cross-sections follow Alkauskas, Yan and Van de Walle (Phys. Rev. B 90, 075202), on each method's anharmonic curves. All take HSE06's electron–phonon coupling with the bands within 26 meV of the edge, uncorrected for the cell's charge, and a point charge's Sommerfeld factor at HSE06's harmonic mean mass. That analysis is by our own code. There is no spin–orbit coupling, dispersion term, vibrational entropy or narrowing of the gap by vibrations.", "lab_check": {"result": "This kind missed most of the marks that were set before it was compared with measurements. Only its levels passed. The figures are HSE06's, mostly for Si, Ge and GaN, and no gate oxide or silicon nitride was checked.", "levels": "Passed in HSE06 and DD-r²SCAN, and missed in the other two. 55 of 57 were found, and missed by 0.13 eV on average (10% of the gap), and by up to 0.67. DD-r²SCAN's missed by 0.13, HISS's by 0.18 and r²SCAN's by 0.28. Differences within a host missed by 0.14 eV, which is 90% of their mean size, though those over 0.2 eV had the right sign in 93% of pairs. The only three in oxides (Ga₂O₃ and ZnO) were all about 0.4 eV too shallow (34 to 71% of their depth). HSE06's gaps of GaN and AlN are 8% too narrow, and the other hybrids' 5 to 16% too wide. Oxides' gaps may be further off.", "relaxation_energies": "Missed. 20 were too large by 0.17 eV on average (53% of the measured mean), as an offset and not a factor, and the other hybrids' were larger still. In GaN about 0.07 eV of that comes from how the measured ones are defined. Changes within a host were good to 28%, and those over 0.1 eV had the right sign in 96% of pairs. Ten phonon energies were 37% too low, largely as they leave out the ions beyond the cell.", "light": "Missed. All 16 energies were too low, by 0.45 eV on average (17%; DD-r²SCAN's missed by 12% and HISS's by 11%) and by up to 1.3 in ZnO, though changes over 0.2 eV within a host all had the right sign. Ten widths in GaN were within 11% on average, but their order was unreliable.", "cross_sections": "Missed badly. 30 of 44 got a value. The 16 that release under three times their relaxation energy were off by a median factor of 10, and by up to 10⁵. The other 14 were off by a median factor of about 6,000, and by up to 10¹⁰ or more, nearly all too low, as were all 7 at attractive centres.", "barriers": "Missed. The cross-sections' own had a value for only 11, which missed by 0.02 eV on average, or as much as their size. Of the 16 classical barriers on the curves, 8 were under 0.1 eV, and the rest were 0.12 to 2.3 eV. So a high barrier or a small cross-section here doesn't show that the real capture is slow."}, "known_error": "A random sample, of 69 levels of 25 defects, was repeated in HSE06 in a cell about twice as large, at one k-point. In gaps over 2 eV the levels moved by 0.3% of the gap on average, the relaxation energies by 1.5% of their mean and the barriers by 5% of theirs. In narrower gaps those were 1.3%, 7% and 27%, the last mostly in a few cases. Cross-sections typically moved under twofold, but at worst by over 10⁵ (in Ge). By the later, fuller set of those repeats, about one in nine distances between the minima, and one in seven Huang–Rhys factors, moved by 10% or more. Searching 26 crossings in all coordinates changed their barriers by about 20% of their mean, and lowered 5 by over 0.1 eV. In a small cell, VASP's HSE06 repeated 172 sums of the two relaxation energies to 0.3% of their mean in the wider gaps, and to 0.5% in the narrower. In one more it ended in another electronic state, and was 55% higher. A barrier that rests on an extended curve is rough. Searching 61 defects again, with three times the random moves, found a lower state at 7 of their 183 stable charges (4%).", "definitions": "Q is the mass-weighted distance along the straight line from the higher charge's minimum (x = 0) to the lower's (x = 1). A charge's relaxation energy is its energy at the other's structure above its own minimum. Its phonon energy is from the cell's curvature along Q about that minimum, and its Huang–Rhys factor counts the phonons in its relaxation. A barrier on the curves is the least classical energy at which the two states meet, with the carrier at its band's edge. Tunnelling or a crossing off the line can make a real activation energy far lower, and a repulsive centre's field adds to it. Marcus's is (released − λ)²/4λ, for the mean relaxation energy λ, where the two are within twofold. A capture is inverted if it releases more than the final charge's relaxation energy. Light's energies are vertical ones, between the level and that band's edge. They're given where they lie in the gap and both charges keep the carrier on the defect, and don't show that it glows. A width is at half height, for a Gaussian. It takes one vibration along the line for all those in the cell, and so is narrower than they would give wherever soft and stiff ones both take part. A cross-section is for direct capture by many phonons alone, into one final structure, and is the coefficient over √(3kT/m), with the density-of-states mass. It leaves out capture through excited or hydrogen-like states, other vibrations, Auger capture and light, so a real one can be far larger. The carrier is taken to be in its band, though many oxides trap holes by themselves. A host's atom between the sites, with an empty site beside it, has sometimes just swung aside by about 1 Å, with its bonds whole. A small v is a vacancy.", "notes_with_values_in_HSE06_unless_they_name_another_method": ["In this host HSE06 traps a hole with no defect, about 0.12 eV from its band's edge. So a defect binds one only by as much as its level is deeper than that.", "Some of these results are doubtful; see the notes after them."], "band_gap_eV": {"HSE06": 2.6, "DD-r²SCAN": 3.52, "HISS": 3.55, "r²SCAN": 1.67}, "level_above_valence_band_eV": {"HSE06": 1.49, "DD-r²SCAN": 2.03, "HISS": 2.06, "r²SCAN": 0.86}, "distance_between_the_minima_u½Å": {"HSE06": 4.12, "DD-r²SCAN": 4.13, "HISS": 3.16, "r²SCAN": 3.94}, "longest_move_of_an_atom_Å": {"HSE06": 0.49, "DD-r²SCAN": 0.48, "HISS": 0.25, "r²SCAN": 0.5}, "part_of_each_relaxation_energy_from_ions_beyond_the_cell_eV": 0.22, "states": [{"charge": 1, "net_spin_μB": 1, "structure_in_HSE06": "One Si lies on a 6-fold site of In, with 4 O at 1.71 to 1.98 Å and 1 N at 1.85 Å. One N lies 0.41 Å from a 4-fold site of O, with 1 Si at 1.85 Å, 3 In at 2.30 to 2.57 Å and 4 O at 2.49 to 2.80 Å. Those two atoms are 1.85 Å apart.", "relaxation_energy_eV": {"HSE06": 1.01, "DD-r²SCAN": 1.08, "HISS": 1.23, "r²SCAN": 0.78}, "phonon_energy_meV": {"HSE06": 29, "DD-r²SCAN": 26, "HISS": 29, "r²SCAN": 27}, "Huang_Rhys_factor": {"HSE06": 31.0, "DD-r²SCAN": 36.0, "HISS": 38.0, "r²SCAN": 24.0}}, {"charge": 0, "net_spin_μB": 0, "structure_in_HSE06": "One Si lies 0.35 Å from a 6-fold site of In, with 3 O at 1.71 Å and 1 N at 1.73 Å. One N lies on a 4-fold site of O, with 1 Si at 1.73 Å, 3 In at 2.20 to 2.22 Å and 2 O at 2.72 to 2.75 Å. Those two atoms are 1.73 Å apart.", "relaxation_energy_eV": {"HSE06": 1.6, "DD-r²SCAN": 1.75, "HISS": 1.44, "r²SCAN": 1.39}, "phonon_energy_meV": {"HSE06": 33, "DD-r²SCAN": 35, "HISS": 35, "r²SCAN": 32}, "Huang_Rhys_factor": {"HSE06": 45.0, "DD-r²SCAN": 47.0, "HISS": 38.0, "r²SCAN": 40.0}}], "electron_capture": {"reaction": "N_O–Si_In(+1) + e⁻ → N_O–Si_In(0)", "centre": "attractive", "energy_released_eV": {"HSE06": 1.11, "DD-r²SCAN": 1.49, "HISS": 1.49, "r²SCAN": 0.81}, "barrier_on_the_curves_eV": {"HSE06": 0.04, "DD-r²SCAN": 0.01, "HISS": 0.0, "r²SCAN": 0.07}, "Marcus's_barrier_eV": {"HSE06": 0.01, "DD-r²SCAN": 0.0, "HISS": 0.0, "r²SCAN": 0.02}, "emitted_light_eV": {"HISS": 0.05}, "absorbed_light_that_frees_the_carrier_eV": {"HSE06": 2.12, "DD-r²SCAN": 2.57, "HISS": 2.72, "r²SCAN": 1.59}, "doubts_on_the_cross_section": "The coupling along the line is very weak, as it is where symmetry forbids it, so other vibrations, or a band just past the edge, may carry the capture. An attractive centre often captures much faster through its hydrogen-like states.", "direct_multiphonon_cross_section_at_300_K_cm²": {"HSE06": 5.4e-19, "DD-r²SCAN": 1.8e-18, "r²SCAN": 1.9e-19}, "its_range_among_the_hybrids_in_decades": 0.5, "in_HSE06": {"coupling_eV_per_u½Å": 0.0001, "coupling_taken_at": "N_O–Si_In(0)", "Sommerfeld_factor_at_300_K": 7.3, "coefficient_at_300_K_cm³_per_s": 1.3e-11, "cross_section_cm²": {"150 K": 5.5e-19, "450 K": 4.7e-19}, "its_activation_energy_near_300_K_eV": 0.0}}, "hole_capture": {"reaction": "N_O–Si_In(0) + h⁺ → N_O–Si_In(+1)", "centre": "neutral", "energy_released_eV": {"HSE06": 1.49, "DD-r²SCAN": 2.03, "HISS": 2.06, "r²SCAN": 0.86}, "barrier_rests_on_an_extended_curve_in": "r²SCAN", "barrier_on_the_curves_eV": {"r²SCAN": 0.0}, "Marcus's_barrier_eV": {"HSE06": 0.01, "DD-r²SCAN": 0.07, "HISS": 0.1, "r²SCAN": 0.01}, "emitted_light_eV": {"HSE06": 0.48, "DD-r²SCAN": 0.95, "HISS": 0.83, "r²SCAN": 0.08}, "its_width_at_0_K_eV": {"DD-r²SCAN": 0.41, "HISS": 0.47}, "absorbed_light_that_frees_the_carrier_eV": {"HISS": 3.49}, "doubts_on_the_cross_section": "In HSE06 the curves cross close to the minimum at which the coupling was taken, where a coupling that is linear in the move vanishes, so the cross-section may be off tenfold or more, mostly by being too small.", "direct_multiphonon_cross_section_at_300_K_cm²": {"HSE06": 2.3e-17, "DD-r²SCAN": 1.1e-19}, "its_range_among_the_hybrids_in_decades": 2.3, "in_HSE06": {"coupling_eV_per_u½Å": 0.014, "coupling_taken_at": "N_O–Si_In(0)", "Sommerfeld_factor_at_300_K": 1.0, "coefficient_at_300_K_cm³_per_s": 1.2e-10, "cross_section_cm²": {"150 K": 1.5e-17, "450 K": 3.5e-17}, "its_activation_energy_near_300_K_eV": 0.03}}, "agreement_between_methods": {"the_level_lies": {"in the gap's upper half": "HSE06, DD-r²SCAN, HISS and r²SCAN"}, "the_lower_barrier_on_the_curves_is": {"the electron's": "HSE06, DD-r²SCAN and HISS", "the hole's": "r²SCAN"}, "the_electron's_capture_is": {"not inverted": "HSE06, DD-r²SCAN and r²SCAN", "inverted": "HISS"}, "the_hole's_capture_is": {"inverted": "HSE06, DD-r²SCAN, HISS and r²SCAN"}, "range_of_λ_among_the_hybrids_as_percent_of_its_mean": 8}, "atoms_in_HSE06": {"orbital_that_takes_the_carrier": "By Löwdin's projections at x = 0.4 and one k-point, which can make like atoms differ, it has 65% on N1 (mostly p) and 8% on O5 (mostly p), and 1% on the half of the atoms that is furthest from the defect.", "bonds_and_near_distances_that_change_most_Å_from_+1_to_0": ["O4–Si1 1.981 → 2.844", "In3–N1 2.570 → 2.218", "Si1–N1 1.854 → 1.727", "In4–O2 2.327 → 2.449", "In2–N1 2.323 → 2.202", "In4–O4 2.179 → 2.073"], "columns": "atom | place at x = 0, in Å from the defect's middle | move to x = 1, in Å | moments at x = 0 and 1, in μB | Bader charges likewise", "nearest_atoms": ["Si1 | 0.48 0.49 -0.63 | -0.20 -0.19 0.24 | 0.03 0.00 | 3.22 3.22", "N1 | -0.48 -0.49 0.63 | -0.17 -0.22 0.05 | 0.73 0.00 | -1.38 -1.89", "O1 | 1.22 1.34 0.66 | -0.03 -0.04 -0.03 | 0.05 0.00 | -1.49 -1.51", "O2 | -0.76 1.54 -1.29 | 0.06 -0.12 0.06 | 0.00 0.00 | -1.50 -1.53", "O3 | 1.38 -0.87 -1.28 | -0.06 0.12 0.04 | 0.00 0.00 | -1.49 -1.53", "O4 | 1.68 1.50 -1.83 | 0.30 0.27 -0.29 | 0.00 0.00 | -1.39 -1.30", "In1 | -2.20 0.00 2.08 | 0.00 -0.04 0.00 | 0.01 0.00 | 1.94 1.92", "In2 | 0.33 -2.15 2.04 | -0.04 -0.01 0.02 | 0.01 0.00 | 1.93 1.92", "In3 | -1.96 -2.29 -0.45 | 0.07 0.10 0.04 | 0.04 0.00 | 1.95 1.93", "O5 | -1.28 -1.04 -1.99 | -0.08 -0.08 -0.18 | 0.07 0.00 | -1.27 -1.31", "In4 | 0.32 2.83 -2.90 | 0.06 -0.01 -0.03 | 0.00 0.00 | 1.97 1.97"]}, "curves_in_HSE06": {"columns": "x | Q in u½Å | the cell's energy in eV above its own minimum, of N_O–Si_In(+1) | of N_O–Si_In(0). Brackets mark a point that the curve leaves out, as one charge's electrons are changing their state there or before it, and a dash one that wasn't obtained.", "points": ["-0.66 | -2.72 | 2.711 | (5.130)", "-0.55 | -2.28 | 1.472 | (3.808)", "-0.42 | -1.72 | 0.607 | 2.782", "-0.38 | -1.58 | 0.477 | 2.605", "0.00 | 0.00 | 0.000 | 1.377", "0.20 | 0.82 | 0.044 | 0.971", "0.40 | 1.65 | 0.142 | 0.610", "0.60 | 2.47 | 0.284 | 0.302", "0.80 | 3.30 | 0.491 | 0.083", "1.00 | 4.12 | 0.790 | 0.000", "1.27 | 5.22 | 1.352 | 0.173", "1.49 | 6.14 | (1.959) | 0.622", "1.72 | 7.08 | – | 1.419", "1.95 | 8.04 | – | 2.620"]}, "host_crystal": {"primitive_cell_Å": ["5.0785 5.0785 5.0785", "5.0785 -5.0785 -5.0785", "-5.0785 5.0785 -5.0785"], "supercell_matrix": [[-1, 1, 0], [-1, -1, -2], [-1, -2, -1]], "nearest_image_Å": 14.4, "means_over_directions_in_r²SCAN": {"optical_permittivity": 4.31, "static_permittivity": 10.5, "mean_longitudinal_optical_phonon_meV": 70}, "masses_of_one_band_and_valley_in_HSE06": {"electron": {"density_of_states": 0.22, "harmonic_mean": 0.22}, "hole": {"density_of_states": 5.0, "harmonic_mean": 4.4}}}, "notes_on_the_results": {"notes_with_values_in_HSE06_unless_they_name_another_method": ["This N_O–Si_In(+1) lies 0.34 eV above the lowest that was found at that charge, and so is metastable. The level between the two charges' lowest states is at 1.84 eV from the valence band's edge.", "N_O–Si_In(+1) is never the lowest charge (a negative U), by at least 0.04 eV: +2 and 0 are equal at 1.88 eV from the valence band's edge.", "In HISS an atom ended over 0.25 Å from its start, so the values are for another structure than HSE06's."]}, "run_times": ["HSE06 relaxation and search for lower electronic states in our DFT code, 4 runs (160 atoms): 22 to 39 s each on one H100.", "HSE06 in our DFT code: both charges' relaxations, the points of both curves, and the searches for lower electronic states (160 atoms): 299 s on one H100.", "HSE06 relaxation of the perfect supercell, and band edges in the primitive cell, in our DFT code (160 atoms): 18 s on one H200.", "HSE06 electron–phonon couplings with the band edges in our DFT code (160 atoms): 111 s on one H100.", "DD-r²SCAN in our DFT code: both charges' relaxations, the points of both curves, and the searches for lower electronic states (160 atoms): 308 s on one H100.", "DD-r²SCAN relaxation of the perfect supercell, and band edges in the primitive cell, in our DFT code (160 atoms): 17 s on one H100.", "HISS in our DFT code: both charges' relaxations, the points of both curves, and the searches for lower electronic states (160 atoms): 343 s on one H100.", "HISS relaxation of the perfect supercell, and band edges in the primitive cell, in our DFT code (160 atoms): 38 s on one H200.", "r²SCAN in our DFT code: both charges' relaxations, the points of both curves, and the searches for lower electronic states (160 atoms): 1,080 s on 32 vCPUs (Intel Xeon 6975P-C).", "r²SCAN relaxation of the perfect supercell, and band edges in the primitive cell, in our DFT code (160 atoms): 28 s on 32 vCPUs (AMD EPYC)."]}